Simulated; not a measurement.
{"formula": "Cs2YInI6", "space_group": "Fm-3m", "property": "relaxed structure and formation energy", "method": {"name": "r²SCAN+rVV10", "program": "our DFT code"}, "notes": ["A learned potential took the relaxation's first steps, and DFT finished it. No distortion of lower symmetry was looked for, except any that an order of spins or orbitals brings, so the crystal may be unstable against one.", "The values with spin–orbit coupling rest on a further run, with no atom moved. All the others leave it out. In our tests on six compounds, our DFT code and VASP differed by 0.01 eV per atom on average in the coupling's effect on the formation energy.", "The hull is built from a list of measured and predicted phases of these elements, in the same method. Most of those were relaxed by a learned potential and then loosely by DFT, which in a few left the potential's cell as it was.", "In our tests the cohesive energies of 22 transition metals missed by 0.4 eV per atom on average, and a compound carries its elements' errors in proportion.", "The formation energy is relative to bcc Cs, hcp Y (ferromagnetic in r²SCAN+rVV10, unlike the real metal; the moments lower that metal by about 40 meV per Y atom), fcc In and solid I₂.", "Our list of phases has no other structure of this formula, so none was compared.", "The relaxed crystal is itself among the listed phases, one from the Materials Project.", "The gap of a halide in r²SCAN+rVV10 is typically 25 to 35% too narrow, by our tests."], "structure": {"cell": {"a": 12.492}, "sites": [["Cs", "8c", 0.25, 0.25, 0.25], ["Y", "4a", 0, 0, 0], ["In", "4b", 0.5, 0.5, 0.5], ["I", "24e", 0.24, 0, 0]], "relaxed_in": "r²SCAN+rVV10", "before_relaxation": {"source": "a calculated one from the Materials Project", "space_group": "Fm-3m", "cell": {"a": 12.774}, "sites": [["Cs", "8c", 0.25, 0.25, 0.25], ["Y", "4a", 0, 0, 0], ["In", "4b", 0.5, 0.5, 0.5], ["I", "24e", 0.2374, 0, 0]]}}, "values": {"formation_energy_eV_per_atom": -1.449, "energy_above_hull_meV_per_atom": 54, "cohesive_energy_eV_per_atom": 3.18, "band_gap_eV": 2.49, "gap_is_direct": true, "least_direct_gap_eV": 2.49, "density_g_per_cm3": 4.19, "volume_Å3_per_atom": 48.74, "magnetic_order": "none", "formation_energy_with_spin_orbit_eV_per_atom": -1.432, "band_gap_with_spin_orbit_eV": 2.42, "least_direct_gap_with_spin_orbit_eV": 2.42, "dimensions_of_bonding": 3, "is_polar": false, "nearest_neighbours_Å": {"Y–I": 3.0, "In–I": 3.25, "Cs–I": 4.42}, "neighbours": {"Cs": "12 I at 4.42 Å [CsI₁₂ cuboctahedron]", "Y": "6 I at 3.00 Å [YI₆ octahedron]", "In": "6 I at 3.25 Å [InI₆ octahedron]", "I": "1 Y at 3.00 Å, 1 In at 3.25 Å and 4 Cs at 4.42 Å"}, "lowest_mixture_of_other_formulas": [{"formula": "Cs3YI6", "space_group": "P4_2/m", "share_of_atoms": 0.667, "formation_energy_eV_per_atom": -1.773, "structure_is_by_analogy": true}, {"formula": "InI", "space_group": "Cmcm", "share_of_atoms": 0.2, "formation_energy_eV_per_atom": -0.522, "structure_is_from": "the Materials Project"}, {"formula": "YI3", "space_group": "R-3", "share_of_atoms": 0.133, "formation_energy_eV_per_atom": -1.624, "structure_is_from": "the Materials Project"}], "energy_above_that_mixture_meV_per_atom": 54}, "notes_on_the_results": {"notes": ["Through its 6 I, Y shares corners with 6 In. Through its 6 I, In shares corners with 6 Y. That count leaves out Cs.", "No moments survive from a start with parallel spins.", "The band gap is direct, at L."], "on_the_method": {"known_error": "On compounds with a large volume per atom in our tests, it missed measured formation enthalpies by 0.06 eV per atom and volumes by 1.7% on average. Its competing phases and elements may have used any of our builds. Put on one zero, their energies agreed within 0.13 meV per atom in nine of ten, but about one magnetic run in fifty ended in another state."}}, "run_times": {"relaxation_and_ground_state": ["The learned potential PET-MAD, first guess at the structure, which DFT may not use (10 atoms): 11 s on 4 vCPUs (Intel Xeon).", "Our DFT code, r²SCAN+rVV10 single point, 2 runs (10 atoms): 8 s (16 k-points) and 13 s (3×3×3 k-mesh, spin-polarised) on 4 vCPUs (Intel Xeon).", "Our DFT code, r²SCAN+rVV10 relaxation (10 atoms, 3×3×3 k-mesh, 5 steps): 19 s on 4 vCPUs (Intel Xeon).", "Our DFT code, r²SCAN+rVV10 relaxation (10 atoms, 5×5×5 k-mesh, 2 steps): 15 s on 16 vCPUs (Intel Xeon).", "Our DFT code, r²SCAN+rVV10 single point with band energies, 2 runs (10 atoms, 3×3×3 k-mesh): 14 s (bands at 12 k-points) and 28 s (bands at 22 k-points) on 4 vCPUs (Intel Xeon).", "Our DFT code, r²SCAN+rVV10+SOC single point with band energies (10 atoms, 16 k-points, bands at 8 k-points): 8 s on 16 vCPUs (Intel Xeon).", "Together these used 12 vCPU-minutes."]}}